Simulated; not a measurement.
{"formula": "Mg3Au2Sn", "space_group": "P4/mmm", "property": "electric field gradients and quadrupole couplings", "method": {"name": "r²SCAN", "program": "dft", "known_error": "These runs use's own PAW data, which differ from the ground state's."}, "notes": ["The gradients are for atoms at rest. Vzz is the tensor's principal value of largest size. A coupling is the size of eQVzz/h, for the isotope's tabulated quadrupole moment Q (Stone, IAEA, INDC(NDS)-0833, 2021). A site's number counts its element's sites in the structure's order.", "Spin–orbit coupling is left out, which can move the gradients at and beside Au and Sn. In our tests it moved some heavy elements' by next to nothing, and Bi's in Bi₂Se₃ by over half."], "caution": "Some of these results are doubtful; see the notes after them.", "structure": {"cell": {"a": 3.258, "c": 11.04}, "sites": [["Mg", "1a", 0, 0, 0], ["Mg", "2g", 0, 0, 0.2961], ["Au", "2h", 0.5, 0.5, 0.1483], ["Sn", "1d", 0.5, 0.5, 0.5]], "relaxed_in": "r²SCAN", "starting_structure": "a calculated one, made by putting other elements into a structure from the Materials Project or the Crystallography Open Database and relaxing it with the learned potential PET-OMat"}, "values": {"sites": {"Mg1": {"Vzz_1e21_V_per_m2": 0.38, "asymmetry": 0.0, "isotope": "25Mg", "quadrupole_coupling_size_MHz": 1.82, "highest_NQR_line_MHz": 0.545}, "Mg2": {"Vzz_1e21_V_per_m2": 0.25, "asymmetry": 0.0, "isotope": "25Mg", "quadrupole_coupling_size_MHz": 1.21, "highest_NQR_line_MHz": 0.363}, "Au": {"Vzz_1e21_V_per_m2": 2.59, "asymmetry": 0.0, "Vzz_axis": "along c", "isotope": "197Au", "quadrupole_coupling_size_MHz": 34.3, "highest_NQR_line_MHz": 17.2}, "Sn": {"Vzz_1e21_V_per_m2": -7.15, "asymmetry": 0.0}}}, "ground_state": {"method": "r²SCAN", "program": "dft", "energy_above_hull_meV_per_atom": 56, "magnetic_order": "none"}, "notes_on_the_results": {"notes": ["At Au, a coarser mesh of k-points changes the gradient by 10%.", "By Löwdin's projections in the DFT code, Au's d orbitals hold 9.83 electrons, and dxy + dx²−y² − (dxz + dyz)/2 − dz² is 0.00, with z along the axis of Vzz. These counts move charge from anions to cations, so they compare only between sites with like neighbours, and to about 0.03 electron. A positive imbalance makes Vzz more positive, but uneven p orbitals, which aren't counted, often outweigh it.", "The gradient at Au is less sure than the known error says. Those of linear gold(I) were 11 to 38% too small, and those of square-planar gold(III) up to 1.9 mm/s off, most of all where the measured one is near zero.", "At Mg1, Mg2 and Sn, a coarser mesh of k-points may change the gradient by up to a quarter, or by 0.04 × 10²¹ V/m² where it is small."]}, "run_times": {"this_property": ["r²SCAN single point with electric field gradients (6 atoms, 3,240 k-points): 72 s on 4 vCPUs (Intel Xeon).", "r²SCAN single point with electric field gradients on a coarser k-mesh as a check (6 atoms, 1,568 k-points): 30 s on 4 vCPUs (Intel Xeon).", "r²SCAN single point (6 atoms, 726 k-points): 11 s on 4 vCPUs (AMD EPYC).", "Together these used 7.5 vCPU-minutes."]}}